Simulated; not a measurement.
{"formula": "TiTa2Pd", "space_group": "P4mm", "property": "orbital make-up of the electronic states", "method": {"name": "r²SCAN, with Löwdin's projections of the states", "program": "our DFT code", "known_error": "In our tests on 61 crystals, our DFT code and VASP agreed within 0.05 eV on a centre and 1 point on a share nine times in ten, but another choice of orbitals often changes a share by 10 to 60% of itself, and typically moves a centre by 0.1 eV, or by 0.3 for an early metal's d and 0.7 for a metal's p."}, "notes": ["Our DFT code projects the states on free atoms' orbitals, made orthogonal by Löwdin's method, and our own script averages over energy, so counts and shares are approximate.", "A shell's centre is the mean energy of the middle 80% of its filled states, over all its element's atoms, and its marks are the means around their 10% and 90% points. Its count includes its share of the bonds, so a formally empty shell has one too.", "Energies are from the Fermi level, and states are counted down to −12 eV, or −17 for Ti 3d and Ta 5d. A shell may have gaps between its marks, so its centre is a mean and needn't be a level. Weight in a distant band can pull a mark far out, and the centre too.", "Densities of states are of both spins, and are converged to about 5%, except beside narrow peaks and in dips. Those at the Fermi level are averaged over about 0.1 eV, so beside a steep edge they take in its tail.", "The rest of the states lies in shells that aren't named, such as most elements' outer s, or in no orbital, as between the atoms. Most metals' empty p shells aren't projected on, so their neighbours' counts and shares take in part of that weight.", "These states are calculated without spin–orbit coupling, which would split Ta 5d."], "structure": {"cell": {"a": 3.242, "c": 6.405}, "sites": [["Ti", "1a", 0, 0, 0], ["Ta", "1a", 0, 0, 0.4965], ["Ta", "1b", 0.5, 0.5, 0.2462], ["Pd", "1b", 0.5, 0.5, 0.7522]], "relaxed_in": "r²SCAN", "starting_structure": "a calculated one from the Alexandria database"}, "values": {"filled_shells": {"Ti 3d": {"electrons_per_atom": 2.8, "centre_eV": -1.56, "lower_mark_eV": -4.2, "upper_mark_eV": -0.3}, "Ta 5d": {"electrons_per_atom": 4.0, "centre_eV": -2.12, "lower_mark_eV": -4.6, "upper_mark_eV": -0.5}, "Pd 4d": {"electrons_per_atom": 9.2, "centre_eV": -4.06, "lower_mark_eV": -5.1, "upper_mark_eV": -2.3}}, "states_at_the_fermi_level_per_eV_per_atom": 0.77, "mean_states_per_eV_per_atom_in_ranges_from_the_fermi_level": {"−1.5 to 0 eV": 0.98, "−0.3 to 0 eV": 0.76, "0 to 0.3 eV": 0.85, "0 to 1.5 eV": 0.92}, "shares_at_the_fermi_level_percent": {"Ta 5d": 47, "Ti 3d": 27, "Pd 4d": 9, "the rest": 17}, "states_at_the_fermi_level_per_eV_per_atom_of_its_element": {"Ti 3d": 0.83, "Ta 5d": 0.72, "Pd 4d": 0.29}}, "ground_state": {"method": "r²SCAN", "program": "our DFT code", "energy_above_hull_meV_per_atom": 67, "magnetic_order": "none"}, "notes_on_the_results": {"notes": ["Within 1.5 eV of the Fermi level the density of states, per eV and atom and averaged over about 0.1 eV, is highest (1.42) at −0.80 eV. It stays above half of that from −2.23 to +0.93 eV, which reaches beyond those 1.5 eV. Within 1.5 eV of the Fermi level it is lowest (0.54) at +1.05 eV."]}, "run_times": {"this_property": ["Our DFT code, r²SCAN single point with density of states (4 atoms, 726 k-points, 4,000-point k-mesh for the density of states): 35 s on 4 vCPUs (AMD EPYC)."]}}